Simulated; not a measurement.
{"formula": "K4GeSe4", "space_group": "P-43n", "property": "relaxed structure and formation energy", "method": {"name": "r²SCAN+rVV10", "program": "dft"}, "notes": ["A learned potential took the relaxation's first steps, and DFT finished it. No distortion of lower symmetry was looked for, except any that an order of spins or orbitals brings, so the crystal may be unstable against one.", "The hull is built from a list of measured and predicted phases of these elements, in the same method. Most of those were relaxed by a learned potential and then loosely by DFT, which in a few left the potential's cell as it was.", "A label such as K1 counts that element's sites, in the structure's order.", "The formation energy is relative to bcc K, diamond Ge and trigonal Se.", "Our list of phases has no other structure of this formula, so none was compared.", "The gap in r²SCAN+rVV10 is typically 20 to 30% too narrow, by our tests."], "structure": {"cell": {"a": 13.19}, "sites": [["K", "8e", 0.1498, 0.1498, 0.1498], ["K", "24i", 0.089, 0.3507, 0.8677], ["Ge", "2a", 0, 0, 0], ["Ge", "6c", 0.25, 0.5, 0], ["Se", "8e", 0.3969, 0.3969, 0.3969], ["Se", "24i", 0.0984, 0.3472, 0.614]], "relaxed_in": "r²SCAN+rVV10", "before_relaxation": {"source": "a calculated one from the Materials Project", "space_group": "P-43n", "cell": {"a": 13.317}, "sites": [["K", "8e", 0.1496, 0.1496, 0.1496], ["K", "24i", 0.0888, 0.3513, 0.8678], ["Ge", "2a", 0, 0, 0], ["Ge", "6c", 0.25, 0.5, 0], ["Se", "8e", 0.3974, 0.3974, 0.3974], ["Se", "24i", 0.0977, 0.3467, 0.613]]}}, "values": {"formation_energy_eV_per_atom": -1.191, "energy_above_hull_meV_per_atom": 0, "cohesive_energy_eV_per_atom": 3.25, "band_gap_eV": 2.62, "gap_is_direct": true, "least_direct_gap_eV": 2.62, "density_g_per_cm3": 3.15, "volume_Å3_per_atom": 31.87, "magnetic_order": "none", "dimensions_of_bonding": 3, "is_polar": false, "nearest_neighbours_Å": {"Ge–Se": 2.36, "K–Se": 3.27}, "neighbours": {"K1": "6 Se (3 at 3.36 and 3 at 3.45 Å) and 1 Ge at 3.42 Å [KSe₆ octahedron, angles 68 to 99°]", "K2": "6 Se at 3.27 to 3.47 Å and 1 Ge at 3.38 Å [KSe₆ octahedron, angles 67 to 105°]", "Ge1": "4 Se at 2.36 Å [GeSe₄ tetrahedron]", "Ge2": "4 Se at 2.36 Å [GeSe₄ tetrahedron, angles 107 to 114°]", "Se1": "1 Ge at 2.36 Å and 6 K (3 at 3.29 and 3 at 3.45 Å)", "Se2": "1 Ge at 2.36 Å and 6 K at 3.27 to 3.47 Å"}, "lowest_mixture_of_other_formulas": [{"formula": "K3GeSe3", "space_group": "C2/m", "share_of_atoms": 0.778, "formation_energy_eV_per_atom": -1.169, "structure_is_from": "the Materials Project"}, {"formula": "K2Se2", "space_group": "P-62m", "share_of_atoms": 0.222, "formation_energy_eV_per_atom": -1.11, "structure_is_from": "the Materials Project"}], "energy_above_that_mixture_meV_per_atom": -35}, "measured": ["Measured on K4GeSe4 (cubic): band gap 2.46 eV.", "Measured on K4GeSe4 (cubic): density 3.155 g/cm³ (203 K, X-ray density).", "Measured on K4GeSe4 (cubic): density 3.155 g/cm³ (203 K, calculated from X-ray cell)."], "notes_on_the_results": {"notes": ["The relaxed crystal is itself among the listed phases, one from the Materials Project, and the Materials Project or the COD lists a sample in its space group.", "No moments survive from a start with parallel spins.", "The band gap is direct, at Γ. The valence bands are as high at X, to within 0.01 eV."], "on_the_method": {"known_error": "On compounds with a large volume per atom in our tests, it missed measured formation enthalpies by 0.06 eV per atom and volumes by 1.7% on average. Its competing phases and elements may have used any of our builds. Put on one zero, their energies agreed within 0.13 meV per atom in nine of ten, but about one magnetic run in fifty ended in another state."}}, "run_times": {"relaxation_and_ground_state": ["The learned potential PET-MAD, first guess at the structure, which DFT may not use (72 atoms): 12 s on 4 vCPUs (AMD EPYC).", "r²SCAN+rVV10 single point (72 atoms, 4 k-points, spin-polarised): 2.2 min on 4 vCPUs (Intel Xeon Platinum 8488C).", "r²SCAN+rVV10 single point (72 atoms, 3×3×3 k-mesh): 22 s on 16 vCPUs (AMD EPYC).", "r²SCAN+rVV10 relaxation (72 atoms, 4 k-points, 4 steps): 25 s on 16 vCPUs (Intel Xeon).", "r²SCAN+rVV10 single point with band energies, 2 runs (72 atoms, 4 k-points): 30 s (bands at 7 k-points) and 45 s (bands at 6 k-points) on 16 vCPUs (Intel Xeon).", "r²SCAN+rVV10 single point with band energies (72 atoms, 4 k-points, bands at 7 k-points): 2.5 min on 4 vCPUs (Intel Xeon 6975P-C).", "Together these used 52 vCPU-minutes."]}}